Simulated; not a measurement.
{"step": "CH2NH* → CH2* + NH*", "face": "IrSi(011)", "about": "Part of a network of reactions for the thermal atomic layer deposition of IrSi on itself. The slab was cut from the crystal at rev-vdW-DF2's lattice (a = 5.556, b = 3.295, c = 6.265 Å), and is 7.4 Å thick, with its lowest 50% of atoms held and Si outermost. In rev-vdW-DF2 it had the lowest surface energy, by only 1 to 3%, of 38 endings of 9 low-index faces that aren't polar, each in its smallest cell, at chemical potentials midway between those of the film's equilibria with its two neighbouring solids. In rev-vdW-DF2's tests of this slab with Cl, CO and an adatom, a finer k-mesh than the energies' moved an energy of adsorption by up to 0.03 eV (1.6%), and more held layers by 0.07 eV (4.1%), where the percentages are of those energies' mean size.", "method": "Plane-wave PAW DFT in our DFT code. rev-vdW-DF2 made the structures and vibrations, from starts that learned potentials proposed, and r²SCAN+rVV10, optB88-vdW and RPBE are single points on those structures. optB88-vdW is close kin to rev-vdW-DF2, so their agreement shows little, and RPBE has no dispersion, so it binds large fragments too weakly. A star marks what is adsorbed. Each fragment is alone in its cell on a clean face, where a film that grows is crowded and rough. Energies are electronic, with no zero-point energy unless they say so. The slab is Ir48Si48, with its lowest 48 atoms held, in a cell of 1.57 nm² by 22.5 Å, with a dipole correction. Its k-mesh is 2×2 shifted for structures and 2×2 shifted for energies, which are extrapolated from a Gaussian smearing of 0.2 eV. Each energy had a search for lower electronic states. rev-vdW-DF2's also tested for a magnet, and the other methods have spin only where it found one. Wavenumbers are with the slab held still, so by the reduced mass the stretch of a bond to one of its atoms is too low, by up to about half where that atom is much the lighter. Reactants and products are each at their lowest found, and apart, from runs that aren't among those timed here. Free molecules and solids were relaxed in rev-vdW-DF2 too, in cells and meshes of their own, and each method has one cutoff for them and the slab. Atoms count as bonded within 1.22 times the sum of their covalent radii plus 0.1 Å, and hollows of different stacking aren't told apart.", "search": "The learned potential PET-MAD began 18 scans and 40 guesses with the bonds half made, and refined the lowest, which it also tried at 24 other places. Another learned potential climbed from 32 copies of the lowest tops. DFT tried 4 of the lowest paths, and a lower one may exist. Moves between sites and conformers are taken to be faster than the step. One calculator jumped between all these structures, which is the likely cause of any warning on its trajectory's energy.", "known_errors": ["Against 15 barriers of small molecules on Ru, Rh, Ir and NiAl, derived from measurements (three are those of functionals that match molecular beams, one of them RPBE), the mean absolute error was 0.41 eV (46% of the mean size) in rev-vdW-DF2, 0.50 (55%) in r²SCAN+rVV10, 0.35 (39%) in optB88-vdW and 0.16 (18%) in RPBE. On average rev-vdW-DF2 put the 7 from the gas 0.56 eV (77%) too low, the 5 splittings on the surface 0.29 eV (31%) too low and the 3 recombinations 0.28 eV (22%) too high. In rev-vdW-DF2, 29 differences between them of over 0.2 eV (0.87 on average) were 58% off, and 86% had the right sign. So rev-vdW-DF2 missed our pass mark (0.2 eV and 25%, with differences under 50% off and 85% right in sign). RPBE met it. Trends between faces are barely tested. No measured case had a halogen, a precursor or a large ligand, or was on Mo or a silicide.", "A random 162 steps were searched again on PET-MAD alone, about three times as hard and from another seed. In rev-vdW-DF2 its top was over 0.1 eV lower (about 14% of a typical barrier) in 24, and that much higher in 11. Only 10 of the lower ones were converged saddles that lead to the products, and those were at most 0.5 eV lower.", "As a test of the program alone, VASP made r²SCAN+rVV10 single points on the same structures for 1099 steps of smaller fragments without spin. Its barriers differed from our DFT code's by a mean 0.004 eV (0.6% of their mean size), and by at most 0.03."], "outcome": "The top is a saddle that was converged on DFT's forces, with a negative curvature along its mode. DFT relaxations from its two sides gave the structures before and after it. Those could stop at 0.05 eV/Å, so either may be a shelf and no true minimum.", "top_above_the_reactants_eV": {"rev-vdW-DF2": 1.69, "r²SCAN+rVV10": 1.66, "optB88-vdW": 1.72, "RPBE": 1.69, "range": "0.06 eV, 4% of their mean size (0.06 eV without RPBE)"}, "top_above_the_free_molecule_eV": {"rev-vdW-DF2": 0.0, "r²SCAN+rVV10": -0.31, "optB88-vdW": 0.09, "RPBE": 0.73, "range": "1.04 eV, 368% of their mean size (0.40 eV without RPBE)", "signs": "differ"}, "reaction_energy_eV": {"rev-vdW-DF2": 0.5, "r²SCAN+rVV10": 0.32, "optB88-vdW": 0.62, "RPBE": 0.59, "range": "0.30 eV, 59% of their mean size (0.30 eV without RPBE)", "signs": "agree"}, "rates": {"about": "By transition-state theory, at kT/h over the highest in free energy of the top and the two sides, with no tunnelling, diffusion or count of equivalent paths. Where two fragments meet, a constant is per site, and is to be multiplied by both coverages. The adsorbate's atoms vibrate harmonically on a rigid slab, with imaginary modes and those under 50 cm⁻¹ raised to that, which understates the entropy of what is loosely bound.", "°C": [200, 300, 400], "forward": {"rev-vdW-DF2_zero_point_change_to_the_top_eV": -0.14, "rev-vdW-DF2_prefactor_over_the_top_at_300_°C_per_s": "2.7e+13", "log10_rate_constant_per_s": {"rev-vdW-DF2": [-3.2, -0.2, 1.9], "r²SCAN+rVV10": [-2.9, 0.0, 2.1], "optB88-vdW": [-3.6, -0.5, 1.7], "RPBE": [-3.2, -0.2, 1.9], "range": [0.7, 0.5, 0.4], "range_without_RPBE": [0.7, 0.5, 0.4]}}, "backward": {"rev-vdW-DF2_zero_point_change_to_the_top_eV": -0.07, "rev-vdW-DF2_prefactor_over_the_top_at_300_°C_per_s": "1.9e+13", "log10_rate_constant_per_s": {"rev-vdW-DF2": [1.3, 3.4, 4.9], "r²SCAN+rVV10": [-0.5, 2.0, 3.7], "optB88-vdW": [2.2, 4.2, 5.6], "RPBE": [2.1, 4.1, 5.5], "range": [2.7, 2.2, 1.9], "range_without_RPBE": [2.7, 2.2, 1.9]}}, "from_the_gas": {"about": "Of an ideal gas that is trapped at every collision, and then either leaves or takes this step, on 15 sites a nm².", "collisions_per_site_and_s_at_10_Pa": [15000.0, 14000.0, 13000.0], "log10_chance_per_collision": {"rev-vdW-DF2": [-4.1, -4.1, -4.0], "r²SCAN+rVV10": [-0.9, -1.4, -1.7], "optB88-vdW": [-5.1, -4.9, -4.7], "RPBE": [-11.9, -10.5, -9.5], "range": [11.0, 9.1, 7.8], "range_without_RPBE": [4.2, 3.5, 3.0]}}}, "in_rev-vdW-DF2": {"apart": {"CH2NH*": "C to 1 Si; N to 1 Ir and 1 Si", "CH2*": "C to 1 Ir and 1 Si", "NH*": "N to 1 Ir and 1 Si"}, "along_the_path": {"before": {"eV_against_the_top_on_the_structures_mesh": -1.63, "parting_C1–N4_Å": 1.51, "bonded": "C to 1 Si; N to 1 Ir and 1 Si"}, "top": {"eV_against_the_top_on_the_structures_mesh": 0.0, "parting_C1–N4_Å": 2.52, "bonded": "C to 1 Si; N to 1 Ir and 1 Si"}, "after": {"eV_against_the_top_on_the_structures_mesh": -1.3, "parting_C1–N4_Å": 3.0, "bonded": "C to 1 Ir and 1 Si; N to 1 Ir and 1 Si"}}, "at_the_top": {"bonds_to_the_slab_Å": {"C1–Si(s)": [1.82], "N4–Si(s)": [1.74], "N4–Ir(s)": [2.16]}, "own_bonds_Å": {"C1–H2": 1.09, "C1–H3": 1.09, "N4–H5": 1.03}, "bader_charge_e": -1.56, "bader_charges_e": {"C1": -0.72, "H2": 0.07, "H3": 0.07, "N4": -1.35, "H5": 0.36}, "work_function_eV": {"clean": 4.95, "with_it": 4.75}, "d_band_centre_of_the_bonded_atoms_when_clean_eV": -2.14, "largest_move_of_a_slab_atom_Å": 0.29, "wavenumbers_cm-1": "325i 122 199 353 411 610 639 670 718 782 864 1334 3027 3131 3321", "structure_Å": "C1 0.00 0.00 1.90; H2 0.96 -0.24 2.37; H3 -0.78 0.37 2.57; N4 -0.31 2.37 1.12; H5 -0.91 3.08 1.57; Si(s) -0.34 -0.39 0.15; Ir(s) -1.13 1.73 -0.78; Si(s) 1.00 2.89 0.09"}}, "notes": ["No barrier was sought between the gas and its adsorbed state."], "run_times": ["a search for a fragment's poses with the learned potential PET-MAD (101 atoms): 178 s on 16 vCPUs (Intel Xeon).", "a search for a step's saddles with the learned potential PET-MAD (101 atoms): 1,008 s on 16 vCPUs (Intel Xeon).", "rev-vdW-DF2 search for a saddle and its ends in our DFT code, with the learned potential PET-MAD choosing the steps, 2 runs (101 atoms): 458 to 902 s each on 16 vCPUs (AMD EPYC).", "rev-vdW-DF2 relaxation of a slab in our DFT code (96 atoms): 55 s on 16 vCPUs (AMD EPYC).", "rev-vdW-DF2 single point on a slab in our DFT code, with a search for lower electronic states, 3 runs (96 to 101 atoms): 24 to 453 s each on 16 vCPUs (AMD EPYC).", "r²SCAN+rVV10 single point on a slab in our DFT code, with a search for lower electronic states, 2 runs (96 to 101 atoms): 126 to 167 s each on 16 vCPUs (AMD EPYC).", "optB88-vdW single point on a slab in our DFT code, with a search for lower electronic states, 2 runs (96 to 101 atoms): 24 to 41 s each on 16 vCPUs (AMD EPYC).", "RPBE single point on a slab in our DFT code, with a search for lower electronic states, 2 runs (96 to 101 atoms): 22 to 64 s each on 16 vCPUs (AMD EPYC, Intel Xeon).", "searches for saddles and their ends with a learned potential, and not DFT (101 atoms): 18 s on one shared H100.", "rev-vdW-DF2 force constants of an adsorbate by finite differences in our DFT code (101 atoms): 593 s on 16 vCPUs (AMD EPYC)."]}